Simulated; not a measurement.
{"formula": "Ag5OF4", "space_group": "I4/m", "property": "magnetic ordering temperature, exchange couplings and magnons", "method": {"name": "r²SCAN linear response, with a classical Monte Carlo", "program": "The DFT code and UppASD 6.0.2"}, "notes": ["These values belong to the calculated collinear order, which may well not be the real one, and another order would have others.", "The spins are turned slightly, with all the electrons free to relax, and the energy is mapped on E = −Σ J e·e over pairs of unit vectors, so a positive J favours parallel spins.", "The Curie–Weiss temperature is much rougher than an ordering temperature, and can have the wrong sign where couplings compete.", "A coupling's neighbours are the number of such pairs that an atom of its first site has, on average.", "An element's sites are numbered as they come in the structure.", "The remaining notes are on the crystal's structure and ground state.", "Without a U, r²SCAN can turn an insulating oxide or halide with moments into a metal.", "r²SCAN can give a metal moments that are too large, or that the real one lacks, and can choose the wrong order."], "caution": "Some of these results are doubtful; see the notes after them.", "structure": {"cell": {"a": 7.67, "c": 4.811}, "sites": [["Ag", "2a", 0, 0, 0], ["Ag", "8h", 0.2267, 0.3978, 0], ["O", "2b", 0, 0, 0.5], ["F", "8h", 0.0575, 0.6881, 0]], "relaxed_in": "r²SCAN", "starting_structure": "a calculated one from the Alexandria database"}, "values": {"curie_temperature_K": 66, "mean_field_temperature_K": 200, "curie_weiss_temperature_K": 200, "model_keeps_the_order": true, "magnon_bandwidth_meV": 220, "spin_wave_stiffness_meV_Å2": 75, "exchange_stiffness_pJ_per_m": 0.21, "mean_spins_with_what_they_induce_μB": {"O": 0.98}, "chief_couplings": [{"pair": "O–O", "distance_Å": 4.81, "neighbours": 2, "J_meV": 23.4}, {"pair": "O–O", "distance_Å": 5.93, "neighbours": 8, "J_meV": 1.3}, {"pair": "O–O", "distance_Å": 7.67, "neighbours": 4, "J_meV": 0.8}, {"pair": "O–O", "distance_Å": 9.05, "neighbours": 8, "J_meV": -0.7}]}, "ground_state": {"method": "r²SCAN", "program": "dft", "energy_above_hull_meV_per_atom": 41, "magnetic_order": "ferromagnetic", "kind_of_order_is_decided_in_this_method": false}, "notes_on_the_results": {"notes": ["No d or f shell in it has a moment of over 0.25 μB, so the model takes the atoms with the largest moments for its spins. Such moments needn't act as rigid spins, so its temperatures may be far off.", "An oxide or a halide without a gap is often a false metal, whose couplings can be far from the real crystal's.", "In this calculation it is a metal. The moments on Ag1 (0.12 μB) and Ag2 (0.11 μB) count as induced, and not as spins. Induced moments are by Hirshfeld's partitioning.", "All of one atom's couplings add up to: O +51.6 meV. The model fades them out between 12 and 24 Å, and each sum is of the faded ones, though the chief couplings are given whole.", "In the model this order is stable against every small turn, so no spiral, canting or other order lies lower.", "Moments this small change their size as they turn, which the model leaves out, so the temperatures may be wrong by a factor of two or more.", "The magnons are from linear spin-wave theory without anisotropy. Their stiffness is the geometric mean of three principal values that run from 23 to 770 meV Å². The higher magnons would be broadened by the electrons' spin flips. The model holds these small moments at a fixed size, so its magnons may be far off.", "The response is on a k-mesh of 1,000 points, with a smearing of 0.1 eV.", "A metal's distant couplings converge slowly. In our test on 142 metals of up to 16 atoms, by the force theorem, a k-mesh 1.5 times as fine, with the couplings faded out by 36 Å, changed the mean-field temperature by a median 1%. It changed those stiffnesses and magnon speeds that we would give as values by a median 3%, and one in ten by over 14%, and it reversed the order's stability against small turns in 9 of the metals.", "The remaining notes are on the crystal's structure and ground state.", "The magnetic order is undecided, since the lowest states are too close to rank with confidence."]}, "run_times": {"this_property": ["r²SCAN single point (10 atoms, 96 k-points, spin-polarised, light settings): 8 s on 4 vCPUs (AMD EPYC).", "r²SCAN single point with exchange couplings (10 atoms, 10×10×10 k-mesh, spin-polarised): 6.4 min on 8 vCPUs (Intel Xeon).", "UppASD, classical Heisenberg Monte Carlo temperature scan with the model's ground state and spin waves (1 spin and 206 couplings per cell, supercells of some thousands of spins): 3.6 min on 2 vCPUs (AMD EPYC).", "Together these used 59 vCPU-minutes."]}}